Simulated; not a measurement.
{"material": "amorphous As₃₃Se₆₇", "nominal_atomic_percent": {"As": 33.0, "Se": 67.0}, "how_its_cells_were_made": "A learned potential (a NEP) cooled 6 melts of about 100 atoms (starting temperature 1200 K) at 0.7 K/ps, under 0.3 GPa, and another, PET-MAD, annealed them. VASP, in r²SCAN+rVV10 without spin, then relaxed each glass's atoms and volume at 0 K. The melts were cooled under a load, which was chosen to bring six trial glasses near their measured densities. So fast a quench leaves more disorder than a real glass has, and the composition may really crystallise or unmix.", "cell": "Number 3 of 6. One cell's values scatter about the glass's.", "atoms_in_the_cell": {"As": 32, "Se": 65}, "structure": {"method": "A learned potential's quench, last relaxed in r²SCAN+rVV10 by our DFT code.", "cubic_cell_side_angstrom": 14.115, "positions_angstrom": {"As": [[10.81, 7.73, 7.02], [6.04, 1.63, 2.84], [6.13, 11.06, 2.53], [9.11, 7.98, 9.95], [2.31, 8.42, 8.12], [12.59, 9.38, 13.74], [3.64, 2.73, 7.05], [6.49, 5.97, 8.78], [8.11, 13.11, 4.4], [7.9, 6.53, 13.94], [3.01, 0.8, 4.04], [11.17, 7.09, 3.78], [9.62, 8.08, 0.64], [11.3, 2.62, 13.72], [10.55, 13.08, 9.87], [3.43, 11.3, 6.46], [1.27, 6.19, 11.01], [6.51, 1.01, 11.18], [13.27, 3.51, 10.61], [1.47, 7.37, 3.01], [13.55, 9.72, 4.94], [3.41, 2.89, 12.33], [7.73, 6.04, 3.73], [10.74, 0.87, 2.42], [6.66, 3.52, 13.87], [3.23, 3.92, 2.01], [10.56, 4.5, 8.15], [4.17, 8.86, 1.14], [2.46, 13.71, 8.71], [12.46, 12.6, 12.88], [13.71, 0.36, 4.17], [7.61, 11.21, 11.01]], "Se": [[10.82, 8.03, 12.71], [7.65, 12.87, 2.0], [4.83, 3.44, 3.91], [0.17, 13.2, 0.3], [4.33, 12.31, 1.48], [3.98, 9.25, 9.67], [12.23, 13.09, 2.87], [13.16, 5.6, 11.81], [2.65, 11.76, 11.83], [7.27, 1.25, 8.85], [10.04, 10.91, 10.8], [8.36, 5.66, 10.22], [8.99, 8.06, 4.23], [7.91, 13.35, 12.07], [8.06, 2.61, 12.09], [12.8, 3.86, 5.26], [2.48, 4.88, 6.77], [13.14, 1.86, 12.38], [12.3, 2.61, 1.84], [2.02, 1.83, 2.07], [6.46, 6.77, 1.78], [1.48, 4.97, 3.36], [7.43, 13.12, 8.16], [10.46, 3.73, 4.91], [10.33, 0.43, 0.06], [7.86, 2.81, 1.78], [11.2, 11.26, 0.31], [1.5, 13.02, 3.92], [1.74, 1.99, 5.74], [6.25, 11.64, 4.9], [11.38, 7.4, 9.35], [13.2, 0.4, 8.02], [3.39, 6.18, 8.46], [3.77, 8.1, 3.42], [12.16, 9.77, 6.88], [4.69, 4.84, 11.63], [12.87, 12.57, 9.3], [1.72, 13.78, 12.78], [7.09, 10.21, 13.2], [5.43, 3.91, 9.56], [6.97, 4.81, 6.7], [12.36, 13.67, 5.96], [1.84, 8.03, 12.47], [9.69, 12.79, 7.61], [0.41, 7.95, 9.53], [12.86, 5.0, 7.32], [2.59, 10.71, 1.15], [2.71, 2.02, 9.16], [1.54, 11.13, 7.81], [5.94, 6.45, 5.31], [13.46, 10.58, 11.86], [4.93, 1.86, 14.01], [4.04, 12.98, 10.47], [6.55, 8.0, 12.56], [5.13, 9.98, 7.75], [10.66, 6.12, 1.63], [10.96, 3.16, 10.14], [10.02, 2.52, 6.87], [7.28, 1.21, 4.87], [12.09, 9.21, 3.09], [2.97, 6.95, 0.17], [0.51, 7.56, 5.24], [8.57, 8.47, 7.63], [1.81, 4.02, 13.54], [4.12, 13.61, 7.01]]}}, "density": {"method": "The volume that VASP's r²SCAN+rVV10 gave after the learned potential's quench.", "known_error": "It was about 4% under the measured density in 32 chalcogenide glasses and films.", "g_per_cm3": 4.45}, "thermal_conductivity": {"method": "Calculated by the harmonic theory of Allen and Feldman, in r²SCAN+rVV10 without spin, by our plane-wave PAW DFT code. That relaxed the cell's atoms again at its volume, to 0.003 eV/Å, and found its force constants by perturbation theory, at 300 eV and Γ. They were interpolated to 4×4×4 wavevectors. The long-ranged forces of the Born charges are left out in this cell, where the filled and empty levels at that k-point, which may be a defect's, lie within 0.5 eV, and the levels there are smeared by 0.05 eV. A mode's diffusivity sums its couplings to the others by the heat flux, and we gave that sum's delta function a Gaussian's standard deviation of 0.37 meV, which is four spacings of the lower half of the modes. The modes have Bose–Einstein statistics, and the structure is frozen at every temperature. Anharmonicity, the long free paths of sound waves, any electrons' heat and a film's interfaces are left out.", "known_error": "It usually reads low, and it failed its check on changes. For about 35 chalcogenide glasses and films at room temperature, it gave a median of about 0.75 of the measured value, and 0.6 to 1.15 for eight in ten. Most bulk selenides read about 0.7, as did Ge₂Sb₂Te₅, the best-measured film, while one laboratory's films and two Te-rich glasses mostly read high. It followed the changes among bulk Ge–Ga–Se glasses, but among like tellurides it did worse than assuming none. Other temperatures are unchecked, and many such glasses soften or crystallise below 600 K.", "at_300_k_w_per_m_k": 0.154, "along_x_y_and_z_at_300_k_w_per_m_k": [0.131, 0.151, 0.179], "by_temperature_w_per_m_k": {"100 K": 0.139, "150 K": 0.147, "200 K": 0.151, "250 K": 0.153, "300 K": 0.154, "400 K": 0.155, "500 K": 0.155, "600 K": 0.156}}, "run_times": ["r²SCAN+rVV10 relaxation, perturbation theory and Allen–Feldman sums in our DFT code (97 atoms): 806 s on 16 vCPUs (AMD EPYC)."]}